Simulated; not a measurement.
{"formula": "ZrVO2Cl2", "space_group": "Pmm2", "property": "effective masses", "method": {"name": "r²SCAN+U+rVV10 without spin–orbit coupling or phonons, as the bare bands' conductivity masses, averaged over each edge's carriers at 300 K", "program": "The DFT code and BoltzTraP2 26.3.1"}, "notes": ["The layers lie in the ab plane.", "A carrier's mass is the harmonic mean over directions.", "The distance to the next band is the least at one k-point, among the states within 0.1 eV of the edge.", "The moments are held in their order, which a real crystal may have lost at 300 K. Another order, even of nearly the same energy, can halve or double a heavy mass.", "Values are capped at 50 mₑ. A heavier mass is only rough, and the interpolation's noise can make it far too light.", "The magnetic cell is 4 times as large as the crystal's primitive cell. That folds the bands, so the next band can be the same one, brought from another wavevector.", "These masses can depend strongly on the U, and with the same U two codes differed by a quarter in one of our tests. Real carriers in such a crystal may hop as small polarons, which are left out.", "The remaining notes are on the crystal's structure and ground state.", "In our tests on oxides, the gap in r²SCAN with a U missed measured ones by 0.5 eV on average, and was about as often too wide as too narrow.", "r²SCAN+U+rVV10 can choose the wrong magnetic order, or give one to a crystal that really has none."], "caution": "Some of these results are doubtful; see the notes after them.", "values": {"electron_mass_mₑ": 5.4, "electron_masses_by_direction_mₑ": {"along b": 3.1, "along a": 4.3, "along c": "over 50"}, "electron_mass_within_layers_mₑ": 3.6, "electron_density_of_states_mass_mₑ": 8.6, "effective_density_of_conduction_states_at_300_K_per_cm3": 6.3e+20, "distance_to_the_next_conduction_band_of_its_spin_eV": 0.02, "hole_mass_mₑ": 27, "hole_masses_by_direction_mₑ": {"along b": 9.3, "along a": "over 50", "along c": "over 50"}, "hole_mass_within_layers_mₑ": 18, "hole_density_of_states_mass_mₑ": 15, "effective_density_of_valence_states_at_300_K_per_cm3": 1.5e+21, "distance_to_the_next_valence_band_of_its_spin_eV": 0.21}, "structure": {"cell": {"a": 3.48, "b": 4.12, "c": 7.612}, "sites": [["Zr", "1a", 0, 0, 0], ["V", "1d", 0.5, 0.5, 0.2204], ["O", "1b", 0, 0.5, 0.0353], ["O", "1c", 0.5, 0, 0.1488], ["Cl", "1b", 0, 0.5, 0.4382], ["Cl", "1c", 0.5, 0, 0.7518]], "relaxed_in": "r²SCAN+U+rVV10 (U = 1 eV on V)", "starting_structure": "a calculated one from the Open Quantum Materials Database"}, "ground_state": {"method": "r²SCAN+U+rVV10", "program": "dft", "energy_above_hull_meV_per_atom": 182, "magnetic_order": "antiferromagnetic"}, "notes_on_the_results": {"notes": ["Electrons: 3.14 mₑ along b, 4.32 along a and 110 along c, with a harmonic mean of 5.37. Within the layers the mass runs from 3.14 mₑ along b to 4.32 along a, with a harmonic mean of 3.64. Their density-of-states mass, with all bands and valleys, is 8.60 mₑ. At the edge's own wavevector, the next band of its spin lies 0.11 eV higher. Among the states within 0.1 eV of the edge, that vertical distance falls to about 0.02 eV.", "Holes: 9.31 mₑ along b, 190 along a and 7100 along c, with a harmonic mean of 26.6. Within the layers the mass runs from 9.31 mₑ along b to 190 along a, with a harmonic mean of 17.7, or 15.7 with the heavier counted as 50. Their density-of-states mass, with all bands and valleys, is 15.5 mₑ. At the edge's own wavevector, the next band of its spin lies 0.26 eV lower. Among the states within 0.1 eV of the edge, that vertical distance falls to about 0.21 eV.", "The remaining notes are on the crystal's structure and ground state.", "In its magnetic order, a distortion shifts atoms by up to 0.01 Å, which is averaged out in the structure that is given."], "on_the_method": {"known_error": "We have no test on magnets or on bands as narrow as its electrons' and holes', whose masses depend strongly on the functional and the U, and whose real carriers often hop as small polarons."}}, "run_times": {"this_property": ["r²SCAN+U+rVV10 single point with band energies, 6 runs (24 atoms, 96 k-points, spin-polarised): from 23 s (bands at 1 k-point) to 4.0 min (bands at 320 k-points) on 16 vCPUs, summing to 12 min.", "BoltzTraP2, band interpolation and Boltzmann transport (24 atoms, 20 bands, 337 irreducible k-points): 8 s on 4 vCPUs (AMD EPYC).", "Together these used 3.2 vCPU-hours."]}}